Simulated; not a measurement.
{"formula": "Cs2O", "space_group": "R-3m", "property": "Seebeck coefficient against doping and temperature", "of": {"carriers": "holes"}, "method": {"name": "Boltzmann equation at a constant relaxation time, on r²SCAN's bands with spin–orbit coupling and without rVV10", "program": "The DFT code and BoltzTraP2 26.3.1", "known_error": "In our only tests with gaps over 1 eV in r²SCAN, on three oxides and TiCoSb, whose gaps reach 2.2 eV, it fell short of all 14 measured coefficients, typically by a third."}, "notes": ["BoltzTraP2 interpolated the bands from 146 k-points that symmetry leaves distinct, and misses further points near the edges by about 1 meV.", "Each mass is that of one parabolic band with as many holes and the same conductivity or Seebeck coefficient.", "The values without an axis are for grains of all orientations side by side.", "While one sign of carrier conducts, the coefficient depends on how the relaxation time changes with energy, and not on its length. The second set of values has scattering in proportion to the density of states, which in doped crystals missed measurements by more, nearly always falling short, and sometimes had the wrong sign.", "Doping only moves the Fermi level in the static crystal's bands, which is crude at 10²¹ per cm³. Phonon drag and polarons are left out, and whether the crystal can be so doped or so heated isn't calculated.", "The remaining notes are on the crystal's structure and ground state.", "The gap in r²SCAN+rVV10 is typically 20 to 30% too narrow, by our tests."], "caution": "Some of these results are doubtful; see the notes after them.", "values": {"net_doping_per_cm3": [1e+18, 1e+19, 1e+20, 1e+21], "seebeck_coefficient_microvolt_per_K": {"300 K": [714, 516, 322, 152], "600 K": [818, 620, 422, 231], "900 K": [869, 673, 474, 279]}, "seebeck_coefficient_with_scattering_by_density_of_states_microvolt_per_K": {"300 K": [626, 428, 235, 69], "600 K": [743, 544, 347, 162], "900 K": [693, 610, 414, 222]}, "seebeck_coefficient_by_axis_microvolt_per_K": {"a": {"300 K": [728, 530, 336, 166], "600 K": [834, 636, 438, 247], "900 K": [883, 686, 488, 292]}, "c": {"300 K": [688, 490, 295, 119], "600 K": [771, 573, 375, 180], "900 K": [816, 620, 421, 225]}}, "conductivity_over_relaxation_time_1e18_per_ohm_m_s": {"300 K": [0.0096, 0.096, 0.94, 7.9], "600 K": [0.006, 0.06, 0.59, 5.5], "900 K": [0.0045, 0.045, 0.45, 4.3]}, "conductivity_over_relaxation_time_by_axis_1e18_per_ohm_m_s": {"a": {"300 K": [0.0095, 0.094, 0.93, 8.3], "600 K": [0.0067, 0.067, 0.66, 6.3], "900 K": [0.0054, 0.054, 0.54, 5.2]}, "c": {"300 K": [0.01, 0.1, 0.96, 7.1], "600 K": [0.0046, 0.046, 0.45, 3.9], "900 K": [0.0027, 0.027, 0.27, 2.4]}}, "undoped_seebeck_coefficient_microvolt_per_K": {"900 K": -793}, "undoped_seebeck_coefficient_with_scattering_by_density_of_states_microvolt_per_K": {"900 K": -878}, "undoped_seebeck_coefficient_by_axis_microvolt_per_K": {"a": {"900 K": -772}, "c": {"900 K": -842}}, "undoped_conductivity_over_relaxation_time_1e18_per_ohm_m_s": {"900 K": 0.00052}, "undoped_conductivity_over_relaxation_time_by_axis_1e18_per_ohm_m_s": {"a": {"900 K": 0.00054}, "c": {"900 K": 0.00047}}, "undoped_carriers_of_each_sign_per_cm3": {"900 K": 7500000000000000.0}, "fermi_level_below_the_valence_band_top_eV": {"300 K": [-0.15, -0.09, -0.03, 0.05], "600 K": [-0.37, -0.25, -0.13, -0.01], "900 K": [-0.62, -0.44, -0.26, -0.08]}, "conductivity_mass_in_electron_masses": {"300 K": [2.9, 2.9, 3.0, 3.6], "600 K": [4.7, 4.7, 4.7, 5.2], "900 K": [6.3, 6.3, 6.3, 6.6]}, "seebeck_mass_in_electron_masses": {"300 K": [5.5, 5.5, 5.6, 6.2], "600 K": [6.2, 6.2, 6.2, 6.2], "900 K": [6.2, 6.2, 6.2, 6.2]}, "highest_power_factor_over_relaxation_time_1e10_W_per_m_K2_s": {"300 K": 18, "600 K": 29, "900 K": 33}, "doping_at_that_power_factor_per_cm3": {"300 K": 1e+21, "600 K": 1e+21, "900 K": 1e+21}, "seebeck_coefficient_at_that_power_factor_microvolt_per_K": {"300 K": 152, "600 K": 231, "900 K": 279}, "gap_of_these_bands_eV": 1.65}, "structure": {"cell": {"a": 4.132, "c": 19.421}, "sites": [["Cs", "6c", 0, 0, 0.2553], ["O", "3a", 0, 0, 0]], "relaxed_in": "r²SCAN+rVV10", "starting_structure": "a measured one from the Crystallography Open Database"}, "ground_state": {"method": "r²SCAN+rVV10", "program": "dft", "energy_above_hull_meV_per_atom": 0, "magnetic_order": "none"}, "notes_on_the_results": {"notes": ["The bands have a gap of 1.65 eV, against a gap of 1.66 eV without spin–orbit coupling.", "Within 0.3 eV of their top, the valence bands have maxima at the zone-boundary point k = (0.5, 0, 0.5) (3 valleys), at a point near k = (0.31, 0.37, 0.5) (2 valleys, 0.19 eV lower) and at a point near k = (0.37, 0.25, 0.48) (2 valleys, 0.28 eV lower). Here k is in the reciprocal axes of the conventional cell. Valleys with a barrier of under 15 meV between them count as one.", "At 900 K and light doping, the undoped crystal's own electrons and holes shrink the second set's values, which then hang on the gap.", "The undoped values hang on the gap, and the coefficient above all on the assumption that electrons and holes have the same relaxation time. At 900 K they hold only for a perfect crystal, since a real one's defects can outnumber so few carriers. At 900 K the coefficient can be tens of μV/K off, since the sums count no state over 18 kT from the Fermi level. At 300 and 600 K the gap is too wide for the sums to give them.", "The highest power factor is sought among the dopings of 10¹⁷ to 10²¹ per cm³ that give the coefficient the carriers' own sign, and leave the Fermi level within 0.5 eV of the gap. At 300, 600 and 900 K it is still rising at one of those limits."]}, "run_times": {"this_property": ["r²SCAN single point, 2 runs (3 atoms): 4 s (108 k-points) and 6 s (500 k-points) on 4 vCPUs (AMD EPYC).", "r²SCAN single point with band energies, 3 runs (3 atoms, 108 k-points): from 4 s (bands at 11 k-points) to 5 s (bands at 19 k-points) on 4 vCPUs (AMD EPYC), summing to 14 s.", "r²SCAN+SOC single point with band energies, 3 runs (3 atoms, 108 k-points): from 8 s (bands at 22 k-points) to 11 s (bands at 106 k-points) on 4 vCPUs, summing to 29 s.", "BoltzTraP2, band interpolation and Boltzmann transport (3 atoms, 4 bands, 146 irreducible k-points): 6 s on 4 vCPUs (AMD EPYC).", "BoltzTraP2, band interpolation and search for valleys (3 atoms, 4 bands, 146 irreducible k-points): 5 s on 4 vCPUs (AMD EPYC).", "Together these used 4.3 vCPU-minutes."]}}